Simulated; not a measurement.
{"property": "how strain changes a point defect's energies", "host": "bcc W", "formula": "W", "defect": "Li on a site of W", "symbol": "Li_W", "method": "Plane-wave PAW DFT, in a supercell of 128 sites with 6×6×6 k-points, Methfessel–Paxton smearing of 0.2 eV and the defect's own symmetry, at 0 K and without vibrations, dispersion or spin–orbit coupling. It started on that site and was rattled and relaxed, and no other site was searched. PBEsol relaxed the atoms to 0.005 eV/Å without strain, and to 0.01 at each strain of the series. r²SCAN and RPBE each moved the atoms again, without strain. Each method has its own lattice and elastic constants, and its cutoff's middle is 390 eV in PBEsol, 450 eV in r²SCAN and 390 eV in RPBE. Each relaxed cell was searched for lower electronic states of that symmetry. A strained one starts from the unstrained structure and magnetic order, so another form may come lower under strain. Dipoles come from the stress less the perfect supercell's, averaged over the defect's own symmetry.", "known_error": "On about 4×4×4 k-points the main method (PBEsol, or RPBE in Fe, Co and Ni) missed 63 measured volumes of solutes and vacancies in elemental metals by just over 25% of their mean size on average, with every clear sign right, which narrowly fails a mark that was set beforehand. It was worst in iron and for both vacancies that were checked, whose contractions came out about twice the measured ones. No compound was checked. The series' departures from straight lines depend on the k-mesh, and are unsure.", "definitions": "Strain and stress are positive in tension. The conventional cell's a lies along x and its b in the plane of x and y, and tensors are listed as xx, yy, zz, yz, xz and xy. The elastic dipole is minus the formation energy's slope in the strain, with the atoms' chemical potentials fixed. The relaxation volume is that energy's slope in the pressure, where 1 Å³ is 6.24 meV/GPa. It's the crystal's change of volume at a fixed number of sites. An atom's listed neighbours are only its nearest, and may leave out bonds that are over about a tenth longer. Under biaxial strain the crystal is a film on the named plane with a free face, and under uniaxial stress a bar along the named direction with free sides, both by linear elasticity.", "notes": [], "host_crystal": {"space_group": "Im-3m", "a_b_c_Å": {"PBEsol": [3.154, 3.154, 3.154], "r²SCAN": [3.169, 3.169, 3.169], "RPBE": [3.197, 3.197, 3.197]}, "volume_per_atom_Å3": {"PBEsol": 15.69, "r²SCAN": 15.91, "RPBE": 16.34}, "bulk_modulus_GPa": {"PBEsol": 322, "r²SCAN": 319, "RPBE": 293}, "elastic_constants_in_PBEsol_GPa": {"C11": 549, "C12": 209, "C44": 149}}, "structure_in_PBEsol": {"point_group_within_0.04_Å": "m-3m", "in_words": "One Li has 8 W at 2.74 Å, and lies on a site of W, which in the perfect crystal has 8 neighbours at a mean 2.73 Å.", "nearest_atoms_Å": ["Li 0.00 0.00 0.00", "W 1.58 1.58 -1.58", "W -1.58 -1.58 1.58", "W -1.58 -1.58 -1.58", "W -1.58 1.58 -1.58", "W 1.58 1.58 1.58", "W 1.58 -1.58 -1.58", "W 1.58 -1.58 1.58", "W -1.58 1.58 1.58"]}, "Bader_charges_and_volumes_in_PBEsol": "Li +0.81 e and 2.9 Å³", "elastic_dipole_eV": {"PBEsol": [-6.0, -6.0, -6.0, 0.0, 0.0, 0.0], "r²SCAN": [-5.9, -5.9, -5.9, 0.0, 0.0, 0.0], "RPBE": [-5.2, -5.2, -5.2, 0.0, 0.0, 0.0]}, "relaxation_volume_Å3": {"PBEsol": -3.0, "r²SCAN": -3.0, "RPBE": -2.9}, "slopes_of_the_formation_energy": {"meV_per_%_of_biaxial_strain": {"(1 1 0)": {"PBEsol": 70, "r²SCAN": 70, "RPBE": 62}}, "meV_per_%_of_strain_under_uniaxial_stress": {"[1 0 0]": {"PBEsol": 27, "r²SCAN": 28, "RPBE": 24}}}, "agreement_of_the_methods": "Each of the defect's volumes and slopes has 3 methods. Of the 3 that aren't close to zero, they agree on every sign, and their range is a median 12% of the largest size.", "series_in_PBEsol": {"hydrostatic_pressure": {"volume_change_%": [-1.5, 0.0, 1.5], "pressure_GPa": [5.0, 0.0, -4.67], "defect": {"change_in_formation_energy_meV": [-98, 0, 82], "mean_distance_from_Li_to_its_8_nearest_W_Å": [2.722, 2.74, 2.757]}}, "biaxial_strain_on_(1 1 0)": {"strain_%": [-2.0, -1.0, 0.0, 1.0, 2.0], "stress_GPa": [-12.59, -5.97, 0.0, 5.35, 10.14], "volume_change_per_unit_strain": 1.17, "defect": {"change_in_formation_energy_meV": [-195, -85, 0, 54, 86], "mean_distance_from_Li_to_its_8_nearest_W_Å": [2.713, 2.726, 2.74, 2.753, 2.767]}}, "uniaxial_stress_along_[1 0 0]": {"strain_%": [-1.0, 0.0, 1.0], "stress_GPa": [-4.45, 0.0, 4.21], "volume_change_per_unit_strain": 0.45, "defect": {"change_in_formation_energy_meV": [-34, 0, 20], "mean_distance_from_Li_to_its_8_nearest_W_Å": [2.734, 2.74, 2.745]}}}, "run_times": ["PBEsol relaxation, in the DFT code (128 atoms): 176 s on 32 vCPUs (Intel Xeon).", "PBEsol relaxation and search for lower states of the perfect supercell, in the DFT code (128 atoms): 66 s on 32 vCPUs (AMD EPYC).", "PBEsol relaxation and search for lower states, in the DFT code (128 atoms): 274 s on 32 vCPUs (AMD EPYC).", "PBEsol relaxations and searches for lower states under strain of the perfect supercell, in the DFT code, 3 runs (128 atoms): 230 to 774 s each on 32 vCPUs (AMD EPYC).", "PBEsol relaxations and searches for lower states under strain, in the DFT code, 3 runs (128 atoms): 1,115 to 2,146 s each on 32 vCPUs (Intel Xeon).", "r²SCAN relaxation and search for lower states of the perfect supercell, in the DFT code (128 atoms): 96 s on 32 vCPUs (AMD EPYC).", "r²SCAN relaxation and search for lower states, in the DFT code (128 atoms): 1,306 s on 32 vCPUs (Intel Xeon).", "RPBE relaxation and search for lower states of the perfect supercell, in the DFT code (128 atoms): 68 s on 32 vCPUs (AMD EPYC).", "RPBE relaxation and search for lower states, in the DFT code (128 atoms): 725 s on 32 vCPUs (Intel Xeon)."]}